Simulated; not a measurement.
{"formula": "Li2SrTa2O7", "space_group": "I4/mmm", "property": "electronic permittivity and Born charges", "method": {"name": "HSE06 perturbation theory, with the ions held, on the structure from r²SCAN", "program": "dft", "known_error": "In our tests of HSE06 on 19 crystals without moments, the electronic permittivity was typically 2% from the measured one, and at worst 35% too low."}, "notes": ["The indices and the reflectance, at normal incidence, hold well below the gap and above the vibrations, and the polarisability is by Clausius and Mossotti's relation. A single permittivity is a mean over directions, and the single index and the reflectance follow from the mean electronic permittivity. The principal indices are listed lowest first, and the birefringence is their spread.", "Tensors have x along a and y in the plane of a and b, and a Born tensor is that of the atom at its site's listed position, with a row for each direction of the field. An element's sites are numbered in the structure's order.", "The structure's stability wasn't tested in HSE06.", "The values leave out spin–orbit coupling.", "The remaining notes are on the crystal's structure and ground state.", "The gap in r²SCAN is typically 20 to 30% too narrow, by our tests."], "values": {"electronic_permittivity": 3.98, "refractive_index": 2.0, "principal_refractive_indices": [1.959, 2.014, 2.014], "birefringence": 0.055, "reflectance_below_the_gap": 0.11, "electronic_polarisability_Å3_per_formula_unit": 16.9, "electronic_permittivity_tensor": [[4.06, 0, 0], [0, 4.06, 0], [0, 0, 3.84]], "born_charges_e": [{"site": "Li", "mean": 1.14, "tensor": [[1.04, 0, 0], [0, 1.04, 0], [0, 0, 1.33]]}, {"site": "Sr", "mean": 2.42, "tensor": [[2.54, 0, 0], [0, 2.54, 0], [0, 0, 2.2]]}, {"site": "Ta", "mean": 7.16, "tensor": [[7.57, 0, 0], [0, 7.57, 0], [0, 0, 6.35]]}, {"site": "O1", "mean": -2.79, "tensor": [[-2.02, 0, 0], [0, -2.02, 0], [0, 0, -4.32]]}, {"site": "O2", "mean": -2.24, "tensor": [[-1.52, 0, 0], [0, -1.52, 0], [0, 0, -3.69]]}, {"site": "O3", "mean": -2.94, "tensor": [[-5.71, 0, 0], [0, -1.63, 0], [0, 0, -1.46]]}]}, "structure": {"cell": {"a": 3.948, "c": 18.17}, "sites": [["Li", "4d", 0, 0.5, 0.25], ["Sr", "2a", 0, 0, 0], ["Ta", "4e", 0, 0, 0.3846], ["O", "2b", 0, 0, 0.5], ["O", "4e", 0, 0, 0.2816], ["O", "8g", 0, 0.5, 0.1047]], "relaxed_in": "r²SCAN", "starting_structure": "a calculated one from the Materials Project"}, "ground_state": {"method": "r²SCAN", "program": "dft", "energy_above_hull_meV_per_atom": 0, "magnetic_order": "none"}, "run_times": {"this_property": ["HSE06 single point (12 atoms, 25 k-points): 6 s on 16 vCPUs (AMD EPYC).", "HSE06 DFPT permittivity and Born charges with their ground state (12 atoms, 25 k-points, further k-points of its own for the field's response): 22 s on 16 vCPUs (AMD EPYC).", "Together these used 7.5 vCPU-minutes."]}}